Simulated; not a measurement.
{"formula": "YbRuIrGe2", "space_group": "I-4m2", "property": "magnetic ground state among collinear orders", "method": {"name": "r²SCAN", "program": "dft", "known_error": "On compounds of Ce, Yb and the actinides in our tests, it told rightly whether a magnet has a net moment or is an antiferromagnet in 29 of 41, and gave moments to 30 of 43 that have no magnetic order. Its competing phases and elements may have used any of our builds. Put on one zero, their energies agreed within 0.13 meV per atom in nine of ten, but about one magnetic run in fifty ended in another state."}, "notes": ["The moments are spins alone, and a site's is that within a sphere whose radius is about 0.4 of its atom's shortest bond.", "The values with spin–orbit coupling rest on a further run, with no atom moved and the spins started along c. All the others leave it out.", "r²SCAN binds trivalent Yb too weakly, by about 0.6 eV for each Yb atom beyond its usual error, and divalent YbCl₂ by 0.4, in our tests against measurement. It also puts Yb's filled 4f levels too high, which narrows the gap of a compound of divalent Yb or closes it."], "caution": "Some of these results are doubtful; see the notes after them.", "structure": {"cell": {"a": 4.194, "c": 10.026}, "sites": [["Yb", "2a", 0, 0, 0], ["Ru", "2c", 0, 0.5, 0.25], ["Ir", "2d", 0, 0.5, 0.75], ["Ge", "4e", 0, 0, 0.3726]], "relaxed_in": "r²SCAN", "starting_structure": "a calculated one from the Open Quantum Materials Database"}, "values": {"magnetic_order": "ferromagnetic", "kind_of_order_is_decided_in_this_method": false, "net_moment_μB_per_formula_unit": 0.22, "magnetisation_T": 0.029, "site_moments_μB": {"Yb": 0.25}, "spin_polarisation_at_fermi_level_percent": -54, "with_spin_orbit": {"sizes_of_spin_moments_μB": {"Yb": 0.18}, "net_spin_moment_μB_per_formula_unit": 0.21}, "without_it_on_the_same_k_points": {"sizes_of_spin_moments_μB": {"Yb": 0.22}, "net_spin_moment_μB_per_formula_unit": 0.24}, "list_of_orders": [{"order": "parallel spins", "energy_meV_per_magnetic_atom": 0}, {"order": "spins opposed in all of the Yb–Yb pairs at 4.19 Å and half at 5.82 Å", "energy_meV_per_magnetic_atom": 1.0}, {"order": "spins opposed in half of the Yb–Yb pairs at 4.19 Å and half at 5.82 Å", "energy_meV_per_magnetic_atom": 2.7}, {"order": "no moments", "energy_meV_per_magnetic_atom": 3.7}]}, "ground_state": {"method": "r²SCAN", "program": "dft", "energy_above_hull_meV_per_atom": 0}, "notes_on_the_results": {"notes": ["By their coarse meshes of k-points, the list's energies can be several meV off.", "The polarisation is averaged over about 0.1 eV, and is negative since it favours the minority spin.", "The magnetic order is undecided, since the lowest states are too close to rank with confidence. The values are for one of them. DFT often gives a metal weak moments that the real one lacks, so this one's may not be real.", "This is the lowest state found from five collinear starts. The list's distances and energies, per Yb, are from rougher runs with fewer k-points, on the structure relaxed from parallel spins. With the full k-points, and relaxed only where that promised a gain, the best other state lies 0.9 meV per Yb higher. The list leaves out further states, from +4.3 up.", "Spin–orbit coupling takes the ground state's density of states at the Fermi level from 0.79 to 1.30 per eV per atom. So large a change may come from a sharp peak, and is then unreliable."]}}